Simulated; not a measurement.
{"formula": "Sc3Ru2Pt", "space_group": "P-3m1", "property": "relaxed structure and formation energy", "method": {"name": "r²SCAN", "program": "our DFT code", "known_error": "On alloys and other crystals with few anions or none in our tests, it missed measured formation enthalpies by 0.05 eV per atom and volumes by 1.5% on average. Its competing phases and elements may have used any of our builds. Put on one zero, their energies agreed within 0.13 meV per atom in nine of ten, but about one magnetic run in fifty ended in another state."}, "notes": ["A learned potential took the relaxation's first steps, and DFT finished it. No distortion of lower symmetry was looked for, except any that an order of spins or orbitals brings, so the crystal may be unstable against one.", "The values with spin–orbit coupling rest on a further run, with no atom moved. All the others leave it out.", "The hull is built from a list of measured and predicted phases of these elements, in the same method. Most of those were relaxed by a learned potential and then loosely by DFT, which in a few left the potential's cell as it was.", "In our tests the cohesive energies of 22 transition metals missed by 0.4 eV per atom on average, and a compound carries its elements' errors in proportion.", "The states at the Fermi level are averaged over about 0.1 eV.", "A label such as Sc1 counts that element's sites, in the structure's order.", "The formation energy is relative to hcp Sc (ferromagnetic in r²SCAN, unlike the real metal; the moments lower that metal by about 40 meV per Sc atom), hcp Ru and fcc Pt."], "values": {"formation_energy_eV_per_atom": -0.902, "energy_above_hull_meV_per_atom": 0, "cohesive_energy_eV_per_atom": 5.96, "band_gap_eV": 0.0, "states_at_fermi_level_per_eV_per_atom": 0.42, "unenhanced_sommerfeld_coefficient_mJ_per_K2_per_mol_of_atoms": 0.99, "density_g_per_cm3": 8.87, "volume_Å3_per_atom": 16.59, "magnetic_order": "none", "formation_energy_with_spin_orbit_eV_per_atom": -0.895, "band_gap_with_spin_orbit_eV": 0.0, "states_at_fermi_level_with_spin_orbit_per_eV_per_atom": 0.42, "dimensions_of_bonding": 3, "is_polar": false, "nearest_neighbours_Å": {"Sc–Ru": 2.71, "Sc–Pt": 2.78}, "neighbours": {"Sc1": "5 Ru (1 at 2.71, 3 at 2.76 and 1 at 2.84 Å), 3 Pt at 2.81 Å and 6 Sc (3 at 3.21 and 3 at 3.24 Å)", "Sc2": "7 Ru (1 at 2.75, 3 at 2.77 and 3 at 2.81 Å), 1 Pt at 2.83 Å and 6 Sc (3 at 3.16 and 3 at 3.21 Å)", "Sc3": "4 Ru (1 at 2.75 and 3 at 2.79 Å), 4 Pt (3 at 2.78 and 1 at 2.79 Å) and 6 Sc (3 at 3.23 and 3 at 3.24 Å)", "Ru1": "8 Sc (2 at 2.71 and 6 at 2.77 Å) and 6 Ru at 3.23 Å", "Ru2": "8 Sc (6 at 2.79 and 2 at 2.84 Å) and 6 Pt at 3.21 Å", "Ru3": "8 Sc (2 at 2.75, 3 at 2.76 and 3 at 2.81 Å), 3 Pt at 3.20 Å and 3 Ru at 3.23 Å", "Pt": "8 Sc at 2.78 to 2.83 Å and 6 Ru (3 at 3.20 and 3 at 3.21 Å)"}, "lowest_mixture_of_other_formulas": [{"formula": "Sc4Ru3Pt", "space_group": "R-3m", "share_of_atoms": 0.667, "formation_energy_eV_per_atom": -0.826, "structure_is_from": "Alexandria"}, {"formula": "Sc2RuPt", "space_group": "P4/mmm", "share_of_atoms": 0.333, "formation_energy_eV_per_atom": -1.041, "structure_is_from": "Alexandria"}], "energy_above_that_mixture_meV_per_atom": -4}, "structure": {"cell": {"a": 4.548, "c": 11.115}, "sites": [["Sc", "2c", 0, 0, 0.2442], ["Sc", "2d", "1/3", "2/3", 0.0787], ["Sc", "2d", "1/3", "2/3", 0.5845], ["Ru", "1a", 0, 0, 0], ["Ru", "1b", 0, 0, 0.5], ["Ru", "2d", "1/3", "2/3", 0.8315], ["Pt", "2d", "1/3", "2/3", 0.3337]], "relaxed_in": "r²SCAN", "before_relaxation": {"source": "a guess, made by putting other elements into another crystal's structure, and relaxing or resizing it with learned potentials", "space_group": "P-3m1", "cell": {"a": 4.545, "c": 11.117}, "sites": [["Sc", "2c", 0, 0, 0.2438], ["Sc", "2d", "1/3", "2/3", 0.0785], ["Sc", "2d", "1/3", "2/3", 0.5843], ["Ru", "1a", 0, 0, 0], ["Ru", "1b", 0, 0, 0.5], ["Ru", "2d", "1/3", "2/3", 0.8313], ["Pt", "2d", "1/3", "2/3", 0.3347]]}}, "notes_on_the_results": {"notes": ["An estimate puts this formula's other structure higher. It rests on a stored DFT result in ABINIT's r²SCAN, shifted by a fit to the scale of our DFT code's r²SCAN. Only the shift depends on a structure that a learned potential relaxed. The nearest is in space group P4/mmm, and is estimated to lie about 5 meV per atom higher.", "The relaxed crystal is itself among the listed phases, one built by analogy with a form of Sc₃Pd₂Pt.", "No lower state came from starting with parallel spins."]}, "run_times": {"relaxation_and_ground_state": ["The learned potential PET-MAD, first guess at the structure, which DFT may not use (12 atoms): 16 s on 4 vCPUs (AMD EPYC).", "Our DFT code, r²SCAN single point, 5 runs (12 atoms): from 12 s (50 k-points, spin-polarised) to 32 s (605 k-points) on 4 vCPUs (Intel Xeon), summing to 1.9 min.", "Our DFT code, r²SCAN relaxation (12 atoms, 243 k-points, 4 steps): 10 s on 16 vCPUs (Intel Xeon).", "Our DFT code, r²SCAN single point with band energies (12 atoms, 243 k-points, bands at 139 k-points): 13 s on 16 vCPUs (Intel Xeon).", "Our DFT code, r²SCAN single point with density of states (12 atoms, 144 k-points, 1,152-point k-mesh for the density of states): 29 s on 16 vCPUs (Intel Xeon).", "Our DFT code, r²SCAN+SOC single point with density of states (12 atoms, 144 k-points, 1,152-point k-mesh for the density of states): 48 s on 16 vCPUs (Intel Xeon).", "Together these used 35 vCPU-minutes."]}}